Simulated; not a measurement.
{"formula": "Pr2O3", "space_group": "P-3m1", "property": "the gap in a hybrid made for molecules, with unscreened exchange at long range", "method": {"name": "a long-range corrected hybrid, starting from the crystal as relaxed in r²SCAN", "program": "dft", "settings": {"hybrid": "CAM-B3LYP"}, "run_in": "CAM-B3LYP", "as_run": ["The DFT code calculated the crystal as relaxed in r²SCAN, with no atom moved, in CAM-B3LYP, which has 19% exact exchange at short range and 65% at long range, with parameters fitted to molecules."], "in_general": "CAM-B3LYP (Yanai et al., 2004) and LC-ωPBE (Vydrov and Scuseria, 2006) lack a crystal's screening. Spin–orbit coupling and zero-point motion are left out. Allowing for those, in our tests CAM-B3LYP's gaps were 1 to 3 eV too wide in semiconductors and main-group oxides, and LC-ωPBE's 4 to 5, reaching 5 and 7 with partly filled d shells. CAM-B3LYP was within about 1 eV in alkali halides and alkaline-earth fluorides. The DFT code gives the levels and the moments. Our own scripts find the band edges, taking levels between the k-mesh's points from a like hybrid of shorter range.", "caveats": ["The 4f electrons of Pr are held in the core, so these bands lack their levels, some of which may really lie inside a gap.", "A structure of 1926 has it in P321. This is the accepted one, in P-3m1.", "Our PAW files hold the 4f electrons of Pr in the core, as those of a trivalent ion, so its 4f moments and levels are left out unless a method treats that shell by name."]}, "notes": ["The DFT code calculated the crystal as relaxed in r²SCAN, with no atom moved, in CAM-B3LYP, which has 19% exact exchange at short range and 65% at long range, with parameters fitted to molecules.", "The 4f electrons of Pr are held in the core, so these bands lack their levels, some of which may really lie inside a gap."], "values": {"band_gap_by_CAM-B3LYP_in_eV": 8.38}, "structure": {"cell": {"a": 3.895, "c": 6.087}, "sites": [["Pr", "2d", "1/3", "2/3", 0.2475], ["O", "1a", 0, 0, 0], ["O", "2d", "1/3", "2/3", 0.6453]], "relaxed_in": "r²SCAN", "starting_structure": "a calculated one from the Materials Project"}, "notes_on_the_results": {"notes": ["Band gap (CAM-B3LYP): 8.38 eV, indirect, from Γ to K. The least direct gap is 8.75 eV, at K. r²SCAN's own gap is 4.17 eV, and its least direct gap is 4.50 eV."]}, "run_times": {"this_calculation": ["CAM-B3LYP single point (5 atoms, 75 k-points): 4 s on 16 vCPUs (AMD EPYC).", "The DFT code, double-range-separated hybrid single point with band energies (5 atoms, 75 k-points, bands at 8 k-points): 94 s on 16 vCPUs (Intel Xeon).", "Together these used 26 vCPU-minutes."]}}